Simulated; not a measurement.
{"formula": "C9H25NOPbSi2", "space_group": "P-1", "property": "effective masses", "method": {"name": "r²SCAN+rVV10 without spin–orbit coupling or phonons, as the bare bands' conductivity masses, averaged over each edge's carriers at 300 K", "program": "The DFT code and BoltzTraP2 26.3.1"}, "notes": ["A carrier's mass is the harmonic mean over directions.", "The distance to the next band is the least at one k-point, among the states within 0.1 eV of the edge.", "A density-of-states mass gives the effective density of states at 300 K, and can lie under the conductivity mass where a band isn't parabolic.", "Spin–orbit coupling on its heavy atoms can change the masses markedly.", "Values are capped at 50 mₑ. A heavier mass is only rough, and the interpolation's noise can make it far too light.", "Coordinates of k are in the reciprocal axes of the conventional cell.", "The remaining notes are on the crystal's structure and ground state.", "In a crystal of molecules, the gap in r²SCAN+rVV10 was typically 35 to 45% narrower than by G₀W₀ in our tests.", "With spin–orbit coupling a gap in r²SCAN+rVV10 is usually too narrow, so it needn't be nearer the real one than the gap without."], "caution": "Some of these results are doubtful; see the notes after them.", "values": {"electron_mass_mₑ": 18, "electron_masses_by_direction_mₑ": {"at 19° from the normal to the ab plane": 7.3, "at 4° from the normal to the ac plane": 48, "at 19° from a": "over 50"}, "electron_density_of_states_mass_mₑ": 11, "effective_density_of_conduction_states_at_300_K_per_cm3": 9.1e+20, "conduction_bottom_at": "near k = (0.3, −0.04, 0.29)", "distance_to_the_next_conduction_band_eV": 0.71, "hole_mass_mₑ": 24, "hole_masses_by_direction_mₑ": {"at 11° from [1−1−1]": 14, "at 29° from a": 30, "at 15° from [1−11]": "over 50"}, "hole_density_of_states_mass_mₑ": 12, "effective_density_of_valence_states_at_300_K_per_cm3": 1e+21, "valence_top_at": "near k = (0.38, 0.27, 0.56)", "distance_to_the_next_valence_band_eV": 0.01}, "structure": {"cell": {"a": 7.182, "b": 10.369, "c": 11.415, "alpha": 86.29, "beta": 70.69, "gamma": 70.79}, "sites": [["N", "2i", 0.1579, 0.285, 0.2795], ["H", "2i", 0.028, 0.933, 0.7854], ["H", "2i", 0.0421, 0.1865, 0.717], ["H", "2i", 0.0532, 0.3275, 0.7907], ["H", "2i", 0.0694, 0.0621, 0.0506], ["H", "2i", 0.1295, 0.5141, 0.8685], ["H", "2i", 0.1311, 0.6394, 0.9636], ["H", "2i", 0.1706, 0.0015, 0.3983], ["H", "2i", 0.1508, 0.7416, 0.1395], ["H", "2i", 0.1294, 0.109, 0.5242], ["H", "2i", 0.2417, -0.0037, 0.136], ["H", "2i", 0.2669, 0.6297, 0.8036], ["H", "2i", 0.277, 0.5255, 0.2414], ["H", "2i", 0.2437, 0.7724, 0.3895], ["H", "2i", 0.2997, 0.2573, 0.9182], ["H", "2i", 0.3149, 1.0103, 0.7648], ["H", "2i", 0.3686, 0.9742, 0.466], ["H", "2i", 0.3542, 0.3715, 0.0006], ["H", "2i", 0.3904, 0.2737, 0.5083], ["H", "2i", 0.3659, 0.794, 0.6089], ["H", "2i", 0.3357, 0.8729, 0.8641], ["H", "2i", 0.4254, 0.7158, 0.2394], ["H", "2i", 0.4392, 0.6093, 0.3652], ["H", "2i", 0.4884, 0.194, -0.0067], ["H", "2i", 0.4579, 0.3652, 0.3728], ["H", "2i", 0.4672, -0.0097, 0.862], ["Pb", "2i", 0.1251, 0.5581, 0.5942], ["Si", "2i", 0.1234, 0.2528, 0.1433], ["Si", "2i", 0.3518, 0.1725, 0.328], ["C", "2i", 0.0524, 0.7178, 0.2282], ["C", "2i", 0.1005, 0.0785, 0.1351], ["C", "2i", 0.1242, 0.6205, 0.8722], ["C", "2i", 0.1841, 0.6212, 0.2984], ["C", "2i", 0.2466, 0.0527, 0.4395], ["C", "2i", 0.3316, 0.6831, 0.3248], ["C", "2i", 0.3374, 0.2704, 0.0011], ["C", "2i", 0.4229, 0.9344, 0.8037], ["C", "2i", 0.4689, 0.2632, 0.4077], ["O", "2i", 0.0497, 0.5902, 0.412]], "relaxed_in": "r²SCAN+rVV10", "starting_structure": "a measured one from the Crystallography Open Database"}, "ground_state": {"method": "r²SCAN+rVV10", "program": "dft", "energy_above_hull_meV_per_atom": 122, "magnetic_order": "none"}, "notes_on_the_results": {"notes": ["Electrons, whose edge lies at a point near k = (0.3, −0.04, 0.29): 7.28 mₑ at 19° from the normal to the ab plane, 48.5 at 4° from the normal to the ac plane and 140 at 19° from a, with a harmonic mean of 18.2. Their density-of-states mass, with all bands and valleys, is 11.0 mₑ. At the edge's own wavevector, the next band lies 0.88 eV higher. Among the states within 0.1 eV of the edge, that vertical distance falls to about 0.71 eV.", "Holes, whose edge lies at a point near k = (0.38, 0.27, 0.56): 13.5 mₑ at 11° from [1−1−1], 30.3 at 29° from a and 51 at 15° from [1−11], with a harmonic mean of 23.7. Their density-of-states mass, with all bands and valleys, is 11.9 mₑ. At the edge's own wavevector, the next band lies 0.16 eV lower. Among the states within 0.1 eV of the edge, that vertical distance falls to about 0.01 eV.", "HSE06 puts the valence top at zone-boundary point k = (0.5, 0.5, 0.5), so the holes' masses may differ from these.", "The remaining notes are on the crystal's structure and ground state.", "Its volume ends 5% smaller than in the measured structure from which it began. The calculation leaves out thermal and zero-point expansion."], "on_the_method": {"known_error": "We have no test on crystals of molecules or on bands as narrow as its electrons' and holes', whose masses depend strongly on the functional, and whose real carriers often hop as small polarons."}}, "run_times": {"this_property": ["r²SCAN+rVV10 single point with band energies, 6 runs (78 atoms, 16 k-points): from 12 s (bands at 2 k-points) to 91 s (bands at 320 k-points) on 16 vCPUs (Intel Xeon), summing to 4.8 min.", "BoltzTraP2, band interpolation and Boltzmann transport (78 atoms, 4 bands, 292 irreducible k-points): 4 s on 4 vCPUs (AMD EPYC).", "Together these used 78 vCPU-minutes."]}}